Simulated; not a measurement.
{"formula": "RbLaBe2F8", "space_group": "R-3", "property": "effective masses", "method": {"name": "r²SCAN without spin–orbit coupling or phonons, as the bare bands' conductivity masses, averaged over each edge's carriers at 300 K", "program": "The DFT code and BoltzTraP2 26.3.1"}, "notes": ["A carrier's mass is the harmonic mean over directions.", "The distance to the next band is the least at one k-point, among the states within 0.1 eV of the edge.", "Values are capped at 50 mₑ. A heavier mass is only rough, and the interpolation's noise can make it far too light.", "Coordinates of k are in the reciprocal axes of the conventional cell.", "The remaining notes are on the crystal's structure and ground state.", "The gap of a halide in r²SCAN is typically 25 to 35% too narrow, by our tests."], "caution": "Some of these results are doubtful; see the notes after them.", "values": {"electron_mass_mₑ": "over 50", "electron_masses_by_direction_mₑ": {"in the ab plane": "over 50", "along c": "over 50"}, "electron_density_of_states_mass_mₑ": "over 50", "conduction_bottom_at": "zone-boundary point k = (0, 0.5, 1)", "distance_to_the_next_conduction_band_eV": 0.08, "hole_mass_mₑ": 13, "hole_masses_by_direction_mₑ": {"in the ab plane": 11, "along c": 25}, "hole_density_of_states_mass_mₑ": 16, "effective_density_of_valence_states_at_300_K_per_cm3": 1.5e+21, "valence_top_at": "Γ", "distance_to_the_next_valence_band_eV": 0.0}, "structure": {"cell": {"a": 5.149, "c": 22.693}, "sites": [["Rb", "3a", 0, 0, 0], ["La", "3b", 0, 0, 0.5], ["Be", "6c", 0, 0, 0.2542], ["F", "6c", 0, 0, 0.3192], ["F", "18f", 0.0174, 0.2899, 0.7735]], "relaxed_in": "r²SCAN", "starting_structure": "a calculated one from the Alexandria database"}, "ground_state": {"method": "r²SCAN", "program": "dft", "energy_above_hull_meV_per_atom": 69, "magnetic_order": "none"}, "notes_on_the_results": {"notes": ["Electrons, whose edge lies at the zone-boundary point k = (0, 0.5, 1): 910 mₑ in the ab plane and over 100000 along c, with a harmonic mean of 1400. Their density-of-states mass, with all bands and valleys, is 54 mₑ. At the edge's own wavevector, the next band lies 0.12 eV higher. Among the states within 0.1 eV of the edge, that vertical distance falls to about 0.08 eV.", "Two bands meet at the valence top, to within 5 meV.", "HSE06 puts the conduction bottom near k = (0.31, 0.31, 0.81), so the electrons' masses may differ from these.", "The remaining notes are on the crystal's structure and ground state.", "Started from a learned potential's guess instead, DFT relaxes the crystal into another form, with space group R-3 and 14.30 Å³ per atom, which is 29 meV per atom lower, and which the energy above the hull doesn't count."], "on_the_method": {"known_error": "We have no test on bands as narrow as its electrons' and holes', whose masses depend strongly on the functional, and whose real carriers often hop as small polarons."}}, "run_times": {"this_property": ["r²SCAN single point with band energies, 2 runs (12 atoms, 49 k-points): 9 s (bands at 1 k-point) and 15 s (bands at 56 k-points) on 4 vCPUs (Intel Xeon).", "r²SCAN single point with band energies, 3 runs (12 atoms, 49 k-points): from 6 s to 9 s (both of those: bands at 320 k-points) on 16 vCPUs, summing to 24 s.", "BoltzTraP2, band interpolation and Boltzmann transport (12 atoms, 10 bands, 145 irreducible k-points): 9 s on 4 vCPUs (Intel Xeon).", "Together these used 8.6 vCPU-minutes."]}}